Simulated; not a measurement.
{"formula": "Ba3LuIr2O9", "space_group": "P6_3/mmc", "property": "Mössbauer parameters", "of": {"nucleus": "193Ir"}, "method": {"name": "r²SCAN", "program": "dft", "known_error": "These runs use the DFT code's usual PAW data, as the ground state did."}, "notes": ["The hyperfine field rests on the calculated magnetic order, leaves out its orbital and dipolar parts, which can be as large, and isn't given as a value. It has hardly been tested at this nucleus, and may be several times off.", "Spin–orbit coupling is left out, which can move the gradients at and beside Lu and Ir. In our tests it moved some heavy elements' by next to nothing, and Bi's in Bi₂Se₃ by over half.", "The gradients are those of the magnetic state, whose order, uneven filling of the orbitals or slight distortion can give a site a gradient or an asymmetry that the structure's symmetry forbids.", "The remaining notes are on the crystal's structure and ground state.", "Without a U, r²SCAN can turn an insulating oxide or halide with moments into a metal.", "r²SCAN can give a metal moments that are too large, or that the real one lacks, and can choose the wrong order."], "caution": "The crystal's structure or ground state is in some doubt; see the notes after the results.", "structure": {"cell": {"a": 5.854, "c": 14.438}, "sites": [["Ba", "2b", 0, 0, 0.25], ["Ba", "4f", "1/3", "2/3", 0.0909], ["Lu", "2a", 0, 0, 0], ["Ir", "4f", "1/3", "2/3", 0.664], ["O", "6h", 0.5084, 0.0168, 0.25], ["O", "12k", 0.1751, 0.3502, 0.5858]], "relaxed_in": "r²SCAN", "starting_structure": "a calculated one from the Materials Project"}, "values": {"sites": {"Ir": {"isomer_shift_mm_per_s": -0.42, "quadrupole_splitting_mm_per_s": 4.93, "Vzz_1e21_V_per_m2": 32.0, "asymmetry": 0, "Vzz_axis": "along c", "contact_hyperfine_field_T": null}}}, "ground_state": {"method": "r²SCAN", "program": "dft", "energy_above_hull_meV_per_atom": 0, "magnetic_order": "ferromagnetic", "kind_of_order_is_decided_in_this_method": false}, "notes_on_the_results": {"notes": ["The parameters are for atoms at rest. Velocities are for the γ ray of 73 keV. The splitting has the sign of eQVzz, for the ground level's tabulated quadrupole moment Q of +751 mb (Stone, IAEA, INDC(NDS)-0833, 2021).", "At Ir the calculation gives a contact hyperfine field of −11.6 T, counted as positive along the crystal's net spin moment.", "By Löwdin's projections in the DFT code, Ir's d orbitals hold 6.93 electrons, and dxy + dx²−y² − (dxz + dyz)/2 − dz² is +0.41, with z along the axis of Vzz. These counts move charge from anions to cations, so they compare only between sites with like neighbours, and to about 0.03 electron. A positive imbalance makes Vzz more positive, but uneven p orbitals, which aren't counted, often outweigh it.", "The isomer shift is against Ir metal, from the density at the nucleus by a straight line that is fitted to the measured shifts of 7 sites. So few sites make the known error itself unsure, and five of them are complex ions, which we calculated in salts of our own choice.", "The remaining notes are on the crystal's structure and ground state.", "The magnetic order is undecided, since the lowest states are too close to rank with confidence.", "Spin–orbit coupling takes the ground state's density of states at the Fermi level from 0.28 to 0.38 per eV per atom."]}, "run_times": {"this_property": ["r²SCAN single point with electric field gradients (30 atoms, 324 k-points, spin-polarised): 2.4 min on 4 vCPUs (Intel Xeon).", "r²SCAN single point with electric field gradients on a coarser k-mesh as a check (30 atoms, 147 k-points, spin-polarised): 2.3 min on 4 vCPUs (Intel Xeon).", "r²SCAN single point (30 atoms, 324 k-points, spin-polarised): 80 s on 16 vCPUs (AMD EPYC).", "Together these used 40 vCPU-minutes."]}}